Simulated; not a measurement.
{"formula": "HfZr2Ir2PdAl3", "space_group": "Amm2", "property": "electric field gradients and quadrupole couplings", "method": {"name": "r²SCAN", "program": "our DFT code", "known_error": "These runs use's own PAW data, which differ from the ground state's."}, "notes": ["The gradients are for atoms at rest. Vzz is the tensor's principal value of largest size. A coupling is the size of eQVzz/h, for the isotope's tabulated quadrupole moment Q (Stone, IAEA, INDC(NDS)-0833, 2021). A site's number counts its element's sites in the structure's order.", "Spin–orbit coupling is left out, which can move the gradients at and beside Hf and Ir. In our tests it moved some heavy elements' by next to nothing, and Bi's in Bi₂Se₃ by over half."], "caution": "Some of these results are doubtful; see the notes after them.", "values": {"sites": {"Hf": {"Vzz_1e21_V_per_m2": 18.0, "asymmetry": 0.08, "isotope": "177Hf", "quadrupole_coupling_size_MHz": 1466, "highest_NQR_line_MHz": 314}, "Zr": {"Vzz_1e21_V_per_m2": 7.03, "asymmetry": 0.23, "isotope": "91Zr", "quadrupole_coupling_size_MHz": 29.9, "highest_NQR_line_MHz": 8.88}, "Ir": {"Vzz_1e21_V_per_m2": 44.3, "asymmetry": 0.02, "Vzz_axis": "along a", "isotope": "191Ir", "quadrupole_coupling_size_MHz": 874, "highest_NQR_line_MHz": 437}, "Pd": {"Vzz_1e21_V_per_m2": 7.84, "asymmetry": 0.1, "isotope": "105Pd", "quadrupole_coupling_size_MHz": 125, "highest_NQR_line_MHz": 37.4}, "Al1": {"Vzz_1e21_V_per_m2": 1.3, "asymmetry": 0.62, "isotope": "27Al", "quadrupole_coupling_size_MHz": 4.61, "highest_NQR_line_MHz": 1.3}, "Al2": {"Vzz_1e21_V_per_m2": 1.17, "asymmetry": 0.44, "isotope": "27Al", "quadrupole_coupling_size_MHz": 4.15, "highest_NQR_line_MHz": 1.2}}}, "structure": {"cell": {"a": 3.458, "b": 12.462, "c": 7.223}, "sites": [["Hf", "2a", 0, 0, 0], ["Zr", "4d", 0, 0.2036, 0.3889], ["Ir", "4e", 0.5, 0.1655, 0.0921], ["Pd", "2a", 0, 0, 0.5944], ["Al", "2b", 0.5, 0, 0.3318], ["Al", "4e", 0.5, 0.1301, 0.7241]], "relaxed_in": "r²SCAN", "starting_structure": "a calculated one from the Open Quantum Materials Database"}, "ground_state": {"method": "r²SCAN", "program": "our DFT code", "energy_above_hull_meV_per_atom": 12, "magnetic_order": "none"}, "notes_on_the_results": {"notes": ["By Löwdin's projections in our DFT code, Ir's d orbitals hold 8.02 electrons, and dxy + dx²−y² − (dxz + dyz)/2 − dz² is 0.00, with z along the axis of Vzz. These counts move charge from anions to cations, so they compare only between sites with like neighbours, and to about 0.03 electron. A positive imbalance makes Vzz more positive, but uneven p orbitals, which aren't counted, often outweigh it.", "The gradient at Pd is what is left of large parts that cancel. In our repeats of gradients over 0.3 × 10²¹ V/m² that passed our other checks, our DFT code's and VASP's sizes differed by over a quarter at 3 of 36 sites of Pd.", "The gradient at Ir is less sure than the known error says.", "At Hf, Zr, Pd, Al1 and Al2, a coarser mesh of k-points may change the gradient by up to a quarter, or by 0.04 × 10²¹ V/m² where it is small."]}, "run_times": {"this_property": ["Our DFT code, r²SCAN single point with electric field gradients (9 atoms, 2,880 k-points): 3.1 min on 4 vCPUs (Intel Xeon).", "Our DFT code, r²SCAN single point with electric field gradients on a coarser k-mesh as a check (9 atoms, 1,248 k-points): 69 s on 4 vCPUs (Intel Xeon).", "Our DFT code, r²SCAN single point (9 atoms, 576 k-points): 49 s on 4 vCPUs (AMD EPYC).", "Together these used 20 vCPU-minutes."]}}